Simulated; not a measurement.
{"formula": "Hf2ZrN4", "space_group": "Cmcm", "property": "spin–orbit splittings at the band edges", "method": {"name": "r²SCAN with spin–orbit coupling", "program": "dft", "known_error": "In our tests on 11 semiconductors with no atom heavier than tellurium, r²SCAN's split-off energies were typically 5% under the measured ones (in Carrier and Wei, arXiv:cond-mat/0403409), while its gaps are usually too narrow, and its spin splittings have had only one test against measurement (Sakano et al., arXiv:1205.3005)."}, "notes": ["The bands, and so the gap, were made self-consistent with spin–orbit coupling, with no atom moved.", "The crystal has an inversion, which with time reversal keeps every level twofold, so no band's spins are split.", "Coordinates of k are in the reciprocal axes of the conventional cell."], "caution": "The crystal's structure or ground state is in some doubt; see the notes after the results.", "structure": {"cell": {"a": 3.105, "b": 10.361, "c": 10.426}, "sites": [["Hf", "8f", 0, 0.3684, 0.0727], ["Zr", "4c", 0, 0.1151, 0.25], ["N", "4a", 0, 0, 0], ["N", "4c", 0, 0.4726, 0.25], ["N", "8f", 0, 0.27, 0.6205]], "relaxed_in": "r²SCAN", "starting_structure": "a calculated one from the Open Quantum Materials Database"}, "values": {"r²SCAN_gap_without_the_coupling_eV": 0.25, "r²SCAN_gap_with_the_coupling_eV": 0.24, "valence_top_at": "Γ", "conduction_bottom_at": "near k = (0, 0.7, 0)", "valence_spin_splitting_meV": 0, "valence_spin_splitting_coefficient_α_eV_Å": 0, "conduction_spin_splitting_meV": 0, "conduction_spin_splitting_coefficient_α_eV_Å": 0}, "ground_state": {"method": "r²SCAN", "program": "dft", "energy_above_hull_meV_per_atom": 0, "magnetic_order": "none"}, "notes_on_the_results": {"notes": ["Without the coupling, neither edge is a threefold level that lies clear of the other bands, so no split-off energy is given.", "The remaining notes are on the crystal's structure and ground state.", "In r²SCAN, a gap as narrow as this crystal's is often half the real one, or less."]}, "run_times": {"this_property": ["r²SCAN+SOC single point with band energies (14 atoms, 96 k-points, with a search for the band edges): 2.6 min on 16 vCPUs (AMD EPYC)."]}}